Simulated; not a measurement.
{"formula": "Dy5Ga3", "space_group": "I4/mcm", "property": "relaxed structure and formation energy", "method": {"name": "r²SCAN", "program": "our DFT code", "known_error": "On compounds of trivalent lanthanides with 4f in the core in our tests, it missed measured volumes by 1.5% and five formation enthalpies by 0.1 eV per atom on average. Its competing phases and elements may have used one too. Put on one zero, their energies agreed within 0.13 meV per atom in nine of ten, but about one magnetic run in fifty ended in another state."}, "notes": ["A learned potential took the relaxation's first steps, and DFT finished it. No distortion of lower symmetry was looked for, except any that an order of spins or orbitals brings, so the crystal may be unstable against one.", "The hull is built from a list of measured and predicted phases of these elements, in the same method. Most of those were relaxed by a learned potential and then loosely by DFT, which in a few left the potential's cell as it was.", "The states at the Fermi level are averaged over about 0.1 eV.", "A label such as Dy1 counts that element's sites, in the structure's order.", "Dy is calculated as trivalent, with its 4f electrons held in the core, so their moment and levels are left out. Its PAW file is pslibrary's, regenerated with an added f projector that was set by agreement with VASP.", "Holding 4f in the core leaves false steps in formation energy from one lanthanide to the next. The energy above the hull mostly cancels these steps. A frozen 4f shell overstates the lanthanides' contraction. In our r²SCAN tests against measured cells, insulators' volumes were typically 2% too large with Pr or Nd and 1 to 2% too small with Dy to Tm, against 0.5% too large with Y, La or Lu."], "caution": "Some of these results are doubtful; see the notes after them.", "structure": {"cell": {"a": 7.601, "c": 14.075}, "sites": [["Dy", "4c", 0, 0, 0], ["Dy", "16l", 0.1705, 0.6705, 0.1472], ["Ga", "4a", 0, 0, 0.25], ["Ga", "8h", 0.3789, 0.8789, 0]], "relaxed_in": "r²SCAN", "before_relaxation": {"source": "a measured one from the Crystallography Open Database", "space_group": "I4/mcm", "cell": {"a": 7.635, "c": 14.035}, "sites": [["Dy", "4c", 0, 0, 0], ["Dy", "16l", 0.17, 0.67, 0.146], ["Ga", "4a", 0, 0, 0.25], ["Ga", "8h", 0.378, 0.878, 0]]}}, "values": {"formation_energy_eV_per_atom": -0.595, "energy_above_hull_meV_per_atom": 13, "band_gap_eV": 0.0, "states_at_fermi_level_per_eV_per_atom": 0.72, "unenhanced_sommerfeld_coefficient_mJ_per_K2_per_mol_of_atoms": 1.69, "density_g_per_cm3": 8.35, "volume_Å3_per_atom": 25.41, "magnetic_order_without_4f_moments": "ferromagnetic", "kind_of_order_is_decided_in_this_method": false, "net_moment_without_4f_moments_μB_per_formula_unit": 0.65, "dimensions_of_bonding": 3, "is_polar": false, "nearest_neighbours_Å": {"Ga–Ga": 2.6, "Dy–Ga": 3.02}, "neighbours": {"Dy1": "6 Ga (4 at 3.02 and 2 at 3.52 Å) and 8 Dy at 3.50 Å", "Dy2": "5 Ga (1 at 3.05, 2 at 3.06 and 2 at 3.17 Å) and 10 Dy at 3.36 to 3.99 Å", "Ga1": "10 Dy (8 at 3.17 and 2 at 3.52 Å)", "Ga2": "1 Ga at 2.60 Å and 8 Dy (2 at 3.02, 2 at 3.05 and 4 at 3.06 Å)"}, "lowest_mixture_of_other_formulas": [{"formula": "Dy3Ga2", "space_group": "I4/mcm", "share_of_atoms": 0.938, "formation_energy_eV_per_atom": -0.648, "structure_is_from": "the Materials Project"}, {"formula": "Dy", "share_of_atoms": 0.062}], "energy_above_that_mixture_meV_per_atom": 13}, "measured": ["Measured at an unlisted temperature: a = 7.635 Å and c = 14.035 Å (Palenzona and Franceschi, Journal of the Less-Common Metals 14, 47, 1968; COD 1525046). The relaxed volume is 0.6% smaller. In the measured cell, the relaxed fractional coordinates put every atom within 0.02 Å of its measured place.", "Measured: volume 25.57 Å³/atom (diffraction).", "Measured: volume 25.39 Å³/atom (diffraction)."], "notes_on_the_results": {"notes": ["Its only moments lie outside the 4f shells of Dy. The real crystal's order would be set by the 4f moments, which are left out.", "The formation energy is relative to hcp Dy (taken without spin, though weak 5d moments would lower it by about 20 meV per atom) and α-Ga.", "Another structure of this formula, one built by analogy in space group P4/ncc, lies 3 meV per atom below the crystal, which counts as a tie, and has nearly the same volume.", "The relaxed crystal is itself among the listed phases, one from the Materials Project, and the Materials Project or the COD lists a sample in its space group.", "The magnetic order is undecided, since a rougher run with opposed spins, which are slight within the atomic spheres, ended near or below parallel spins and wasn't followed up. DFT often gives a metal weak moments, outside its 4f shells, that the real one lacks, so this one's may not be real."]}, "run_times": {"relaxation_and_ground_state": ["The learned potential PET-OMat, first guess at the structure, which DFT may not use (16 atoms): 9 s on 4 vCPUs (Intel Xeon).", "Our DFT code, r²SCAN single point, 7 runs (16 atoms): from 28 s (75 k-points, light settings) to 2.7 min (75 k-points, spin-polarised, light settings) on 4 vCPUs, summing to 9.5 min.", "Our DFT code, r²SCAN single point, 4 runs (16 atoms, spin-polarised): from 20 s (75 k-points, light settings) to 48 s (245 k-points) on 16 vCPUs (AMD EPYC), summing to 2.0 min.", "Our DFT code, r²SCAN relaxation (16 atoms, 5×5×5 k-mesh, spin-polarised, 4 steps): 54 s on 16 vCPUs (AMD EPYC).", "Our DFT code, r²SCAN single point with band energies (16 atoms, 245 k-points, bands at 70 k-points, spin-polarised): 72 s on 16 vCPUs (AMD EPYC).", "Together these used 1.7 vCPU-hours."]}}